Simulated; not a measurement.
{"material": "amorphous Nb₀.₇La₀.₃O₂.₂ on AlGaAs₂", "family": "amorphous insulators on silicon, germanium and other cubic channels", "design": {"channel": "AlGaAs2", "host": "Nb", "guest": "La", "share": 0.3, "nitrogen": 0}, "what": "one cell of amorphous Nb₀.₇La₀.₃O₂.₂", "formula": "La9Nb21O66", "method": "Quenched from the melt with the learned potential PET-MAD, which also gave the vibrations, and relaxed with its cell in r²SCAN (our DFT code). The gap with vibrations is from one snapshot, so its difference from the gap at rest is noisy. A gap is at Γ. It passes over one filled level for every 20 anions, and up to as many empty ones that are spread over fewer than ten atoms. The number of empty levels that are passed over is 0 in r²SCAN, 0 in HSE06, and in dielectric-dependent PBE0 0 at rest and 3 in the snapshot. So those four gaps may not all end on the same level. With no empty level passed over in each, and the same filled ones, the gaps would be 3.70, 4.74, 5.35 and 4.60 eV. Our DFT code is version 0.2.0, and VASP is version 6.6.1, in our patched build r10. PET-MAD gives forces in two ways, as the gradient of its energy and by a quicker direct prediction, which needn't agree with it. This cell was quenched with the gradient, and the glasses in the method's own check against measurements with the direct forces. The optical permittivity is from r²SCAN in VASP.", "check_against_measurements": {"summary": "This method failed its check, against internal photoemission from one group on 12 channels and photoemission from seven groups on silicon. Between channels, a change in the insulator's conduction edge over the channel's valence edge was 0.68 eV off (root mean square), where 0.5 was allowed and predicting no change gives 0.70. A change of insulator was 0.69 eV off for electrons, against 0.64, and 0.87 for holes, against 0.92. Without silica, both were about twice as far off as predicting no change. Against internal photoemission, the conduction edges of insulators other than silica lay 0.5 eV too low on silicon, on average, and 0.5 eV too high on germanium. Barriers for holes were 0.7 eV too high on average, and Al₂O₃'s and HfO₂'s on silicon 0.9 to 2.3 eV too high. Nine of the alloy channels weren't compared, SiGe among them. The channel's gap, which the barrier for electrons subtracts, is unchecked, as are the density, the permittivity and the bonds.", "properties": {}}, "caveats": ["By our own rule, a cell is partly crystallised if its cations' strongest Bragg peak is over half a perfect crystal's. Glassy ones have 0.15 to 0.4 of it, and some lie between.", "The hybrid's gaps of these glasses can miss those of real films by about 2 eV either way. Silica's is 9.9 eV against a measured 8.9 (Afanas'ev and Stesmans, 2000)."], "quench_ps": 13.8, "partly_crystallised": false, "density_g_cm3": 4.945, "optical_permittivity_zz": 4.286, "gap_ev": {"r2scan": 3.699, "hse06": 4.736, "dielectric_dependent_pbe0": 5.353, "dielectric_dependent_pbe0_with_vibrations": null}, "cations": {"La": {"anions_around": 7.889, "median_bond_angstrom": 2.517}, "Nb": {"anions_around": 5.667, "median_bond_angstrom": 1.977}}, "largest_force_left_ev_angstrom": 0.072, "structure_from_learned_potential": {"lattice_angstrom": [[11.399, 0.0, 0.0], [0.0, 11.399, 0.0], [0.0, 0.0, 11.399]], "sites_fractional": [["O", 0.7312, 0.7429, 0.6235], ["O", 0.7209, 0.5662, 0.4521], ["La", 0.3807, 0.767, 0.8311], ["La", 0.0902, 0.5525, 0.5951], ["O", 0.8995, 0.4075, 0.3731], ["O", 0.6483, 0.036, 0.1209], ["O", 0.2593, 0.098, 0.5622], ["O", 0.8428, 0.3338, 0.8421], ["Nb", 0.987, 0.5323, 0.2941], ["La", 0.3135, 0.3775, 0.2746], ["O", 0.0118, 0.4644, 0.7754], ["Nb", 0.0227, 0.2331, 0.1058], ["O", 0.8682, 0.3181, 0.6163], ["La", 0.8766, 0.8256, 0.4799], ["O", 0.9753, 0.7184, 0.6464], ["O", 0.3149, 0.4331, 0.5201], ["Nb", 0.1124, 0.832, 0.6786], ["O", 0.3073, 0.9549, 0.4069], ["O", 0.0133, 0.888, 0.7935], ["O", 0.1363, 0.4722, 0.3032], ["Nb", 0.2684, 0.0957, 0.7491], ["O", 0.7301, 0.7982, 0.1542], ["O", 0.2057, 0.2383, 0.1424], ["Nb", 0.2607, 0.2815, 0.551], ["Nb", 0.6321, 0.9973, 0.733], ["O", 0.4668, 0.9021, 0.9849], ["La", 0.7646, 0.1808, 0.2308], ["O", 0.1879, 0.2482, 0.4065], ["O", 0.0449, 0.295, 0.9185], ["O", 0.2365, 0.6433, 0.4875], ["O", 0.6476, 0.4029, 0.5808], ["O", 0.4131, 0.2248, 0.4364], ["La", 0.629, 0.6106, 0.2501], ["Nb", 0.6652, 0.5984, 0.6061], ["Nb", 0.427, 0.0674, 0.4698], ["O", 0.1216, 0.143, 0.7745], ["O", 0.5743, 0.0945, 0.8645], ["Nb", 0.8988, 0.7575, 0.153], ["O", 0.9844, 0.6289, 0.4214], ["O", 0.0932, 0.0826, 0.0331], ["Nb", 0.7175, 0.3462, 0.7367], ["Nb", 0.2108, 0.6423, 0.0993], ["Nb", 0.5244, 0.0437, 0.0112], ["Nb", 0.9923, 0.472, 0.9465], ["O", 0.4949, 0.611, 0.616], ["O", 0.2714, 0.9788, 0.1848], ["O", 0.3135, 0.5258, 0.1325], ["O", 0.3142, 0.0739, 0.9126], ["O", 0.7556, 0.9342, 0.825], ["O", 0.0456, 0.6515, 0.1656], ["O", 0.6703, 0.381, 0.3019], ["O", 0.946, 0.0741, 0.4907], ["O", 0.5038, 0.054, 0.6071], ["O", 0.8385, 0.6055, 0.2205], ["Nb", 0.9988, 0.2857, 0.7541], ["La", 0.1183, 0.0508, 0.3883], ["O", 0.9851, 0.183, 0.2534], ["O", 0.7626, 0.5316, 0.7191], ["Nb", 0.2598, 0.094, 0.074], ["O", 0.747, 0.9942, 0.595], ["O", 0.4068, 0.5729, 0.8933], ["O", 0.2001, 0.6968, 0.7151], ["O", 0.6856, 0.7924, 0.3796], ["O", 0.0811, 0.8897, 0.5271], ["O", 0.1271, 0.552, 0.9728], ["O", 0.2632, 0.7533, 0.0003], ["O", 0.6886, 0.1897, 0.6961], ["O", 0.9198, 0.8275, 0.0069], ["O", 0.3386, 0.2396, 0.7044], ["O", 0.9838, 0.3989, 0.1115], ["O", 0.5878, 0.5208, 0.0782], ["O", 0.5358, 0.8751, 0.74], ["O", 0.2556, 0.7405, 0.2433], ["O", 0.5034, 0.8172, 0.206], ["O", 0.6274, 0.668, 0.8604], ["Nb", 0.8301, 0.1385, 0.5785], ["Nb", 0.3663, 0.8436, 0.2913], ["O", 0.8749, 0.1758, 0.0544], ["O", 0.5956, 0.3928, 0.8375], ["O", 0.5236, 0.0002, 0.3497], ["Nb", 0.7476, 0.3864, 0.4403], ["O", 0.9488, 0.8503, 0.2719], ["Nb", 0.6553, 0.9038, 0.2692], ["Nb", 0.5577, 0.5368, 0.9212], ["O", 0.9144, 0.1369, 0.7307], ["La", 0.9239, 0.0206, 0.915], ["O", 0.4327, 0.7531, 0.4178], ["O", 0.1151, 0.3248, 0.6296], ["O", 0.7725, 0.0041, 0.3181], ["O", 0.4484, 0.5259, 0.3493], ["La", 0.8338, 0.7291, 0.8172], ["O", 0.8768, 0.5811, 0.9586], ["O", 0.2577, 0.9249, 0.7257], ["O", 0.4242, 0.1487, 0.097], ["Nb", 0.3889, 0.6034, 0.4811], ["O", 0.7481, 0.2155, 0.4459]]}, "structure_after_r2scan": {"lattice_angstrom": [[10.761, -0.43, -0.382], [-0.43, 11.65, -0.048], [-0.382, -0.048, 11.434]], "sites_fractional": [["O", 0.732, 0.7196, 0.6039], ["O", 0.7195, 0.5588, 0.4349], ["La", 0.4075, 0.7386, 0.8323], ["La", 0.0979, 0.5095, 0.5919], ["O", 0.81, 0.3983, 0.2885], ["O", 0.6311, 0.0361, 0.1387], ["O", 0.2483, 0.0847, 0.5699], ["O", 0.8459, 0.3383, 0.8475], ["Nb", 0.9544, 0.5105, 0.2576], ["La", 0.3087, 0.4184, 0.3218], ["O", 0.0343, 0.4554, 0.7814], ["Nb", 0.045, 0.2303, 0.0979], ["O", 0.8722, 0.3278, 0.6264], ["La", 0.8826, 0.7338, 0.4531], ["O", 0.9955, 0.6757, 0.6361], ["O", 0.3223, 0.4285, 0.5478], ["Nb", 0.117, 0.8106, 0.6652], ["O", 0.2835, 0.007, 0.3691], ["O", 0.0229, 0.8482, 0.786], ["O", 0.1061, 0.4521, 0.2563], ["Nb", 0.2868, 0.076, 0.7486], ["O", 0.7341, 0.828, 0.1648], ["O", 0.2381, 0.2639, 0.154], ["Nb", 0.281, 0.2752, 0.5689], ["Nb", 0.6438, 0.982, 0.7269], ["O", 0.487, 0.8821, 0.9749], ["La", 0.7768, 0.197, 0.2016], ["O", 0.1985, 0.2536, 0.4194], ["O", 0.0635, 0.2835, 0.9204], ["O", 0.2323, 0.5926, 0.4295], ["O", 0.6229, 0.405, 0.5644], ["O", 0.4351, 0.2169, 0.4819], ["La", 0.5924, 0.6381, 0.2452], ["Nb", 0.6295, 0.5866, 0.5842], ["Nb", 0.4199, 0.0615, 0.4898], ["O", 0.1316, 0.1141, 0.7804], ["O", 0.6164, 0.072, 0.8713], ["Nb", 0.9002, 0.7764, 0.1578], ["O", 0.9761, 0.5549, 0.4138], ["O", 0.13, 0.0964, 0.0374], ["Nb", 0.7115, 0.3554, 0.7352], ["Nb", 0.2114, 0.6422, 0.1084], ["Nb", 0.5255, 0.0315, 0.997], ["Nb", 0.9817, 0.4569, 0.9413], ["O", 0.4814, 0.6287, 0.6506], ["O", 0.3518, 0.0077, 0.156], ["O", 0.347, 0.5801, 0.1882], ["O", 0.3484, 0.07, 0.9188], ["O", 0.7807, 0.9194, 0.805], ["O", 0.0293, 0.6448, 0.1619], ["O", 0.5429, 0.3985, 0.3093], ["O", 0.9557, 0.1347, 0.52], ["O", 0.4676, 0.0368, 0.6461], ["O", 0.8255, 0.6395, 0.2413], ["Nb", 0.0059, 0.2717, 0.7591], ["La", 0.0756, 0.0549, 0.3941], ["O", 0.0008, 0.1973, 0.2481], ["O", 0.7307, 0.5307, 0.7169], ["Nb", 0.3111, 0.1408, 0.0793], ["O", 0.7224, 0.016, 0.5819], ["O", 0.4047, 0.5461, 0.9063], ["O", 0.2452, 0.6874, 0.6489], ["O", 0.6925, 0.8065, 0.3843], ["O", 0.0583, 0.8788, 0.5305], ["O", 0.1368, 0.5156, 0.0099], ["O", 0.2586, 0.729, 0.9901], ["O", 0.6688, 0.2074, 0.6785], ["O", 0.9266, 0.8262, 0.0073], ["O", 0.3564, 0.2266, 0.7226], ["O", 0.9428, 0.3724, 0.0897], ["O", 0.6038, 0.5153, 0.0884], ["O", 0.5509, 0.85, 0.7188], ["O", 0.2277, 0.7865, 0.2212], ["O", 0.4955, 0.8233, 0.2283], ["O", 0.6247, 0.6674, 0.8862], ["Nb", 0.8051, 0.1661, 0.5651], ["Nb", 0.3535, 0.884, 0.2803], ["O", 0.896, 0.141, 0.0452], ["O", 0.5959, 0.3807, 0.8456], ["O", 0.5277, 0.0012, 0.3766], ["Nb", 0.6788, 0.3926, 0.4066], ["O", 0.9751, 0.8639, 0.2788], ["Nb", 0.6644, 0.9274, 0.2868], ["Nb", 0.5663, 0.5214, 0.9312], ["O", 0.8955, 0.1403, 0.7417], ["La", 0.9666, 0.0073, 0.9009], ["O", 0.3707, 0.8164, 0.4459], ["O", 0.1274, 0.3063, 0.6451], ["O", 0.7971, 0.0337, 0.3207], ["O", 0.4906, 0.6023, 0.4354], ["La", 0.8296, 0.7181, 0.8085], ["O", 0.8784, 0.5711, 0.9451], ["O", 0.2658, 0.9032, 0.7342], ["O", 0.4757, 0.1939, 0.0681], ["Nb", 0.3608, 0.6707, 0.512], ["O", 0.7218, 0.2332, 0.4268]]}, "notes_on_the_results": {"why_null": "Values of dielectric_dependent_pbe0_with_vibrations that aren't known to be sound are left out."}, "run_times": ["r²SCAN and HSE06 on the channel's crystal in our DFT code (8 atoms): 41 s on 16 vCPUs (AMD EPYC).", "melt and quench of the insulator on the channel with PET-MAD, 10 runs (228 atoms): 443 to 1,061 s each on 16 vCPUs (AMD EPYC, Intel Xeon).", "r²SCAN relaxation of the stack in our DFT code, 10 runs (228 atoms): 332 to 730 s each on 16 vCPUs (Intel Xeon).", "melt, quench and vibrations of the glass with PET-MAD, on its energy's gradient, 6 runs (96 atoms): 3,297 to 3,760 s each on 4 vCPUs (AMD EPYC).", "r²SCAN relaxation of the glass in our DFT code, 6 runs (96 atoms): 187 to 594 s each on 16 vCPUs (AMD EPYC).", "levels of the glass in our DFT code, once with HSE06 and twice with dielectric-dependent PBE0, 6 runs (96 atoms): 246 to 633 s each on 16 vCPUs (AMD EPYC, Intel Xeon)."]}